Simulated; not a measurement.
{"formula": "La(SeO3)2", "space_group": "P2_1/c", "property": "electric field gradients and quadrupole couplings", "method": {"name": "r²SCAN", "program": "dft", "known_error": "In our tests on 74 crystals, none a known magnet or with a U, 83 quadrupole couplings lay typically 10% from the measured ones, but small ones can be far off, and in four salts with nearly degenerate d orbitals Fe's Mössbauer splittings were mostly 1.6 to 3 times too large."}, "notes": ["The gradients are for atoms at rest. Vzz is the tensor's principal value of largest size. A coupling is the size of eQVzz/h, for the isotope's tabulated quadrupole moment Q (Stone, IAEA, INDC(NDS)-0833, 2021). A site's number counts its element's sites in the structure's order.", "The gradients are those of the magnetic state, whose order, uneven filling of the orbitals or slight distortion can give a site a gradient or an asymmetry that the structure's symmetry forbids. Where it makes a site's atoms differ, the largest is given. An NQR line leaves out the hyperfine field of that order, which would split it.", "The remaining notes are on the crystal's structure and ground state.", "r²SCAN can choose the wrong magnetic order, or give one to a crystal that really has none."], "caution": "Some of these results are doubtful; see the notes after them.", "values": {"sites": {"La": {"Vzz_1e21_V_per_m2": 9.99, "asymmetry": 0.85, "Vzz_axis": "at 75° to its shortest bond (to O)", "isotope": "139La", "quadrupole_coupling_size_MHz": 49.8, "highest_NQR_line_MHz": 9.84}, "Se1": {"Vzz_1e21_V_per_m2": -35.1, "asymmetry": 0.11}, "Se2": {"Vzz_1e21_V_per_m2": -18.9, "asymmetry": 0.1}, "O1": {"Vzz_1e21_V_per_m2": 13.6, "asymmetry": 0.07, "isotope": "17O", "quadrupole_coupling_size_MHz": 8.4, "highest_NQR_line_MHz": 2.52}, "O2": {"Vzz_1e21_V_per_m2": 12.6, "asymmetry": 0.3, "isotope": "17O", "quadrupole_coupling_size_MHz": 7.82, "highest_NQR_line_MHz": 2.31}, "O3": {"Vzz_1e21_V_per_m2": 15.8, "asymmetry": 0.23, "isotope": "17O", "quadrupole_coupling_size_MHz": 9.81, "highest_NQR_line_MHz": 2.91}, "O4": {"Vzz_1e21_V_per_m2": 13.5, "asymmetry": 0.13, "isotope": "17O", "quadrupole_coupling_size_MHz": 8.38, "highest_NQR_line_MHz": 2.51}, "O5": {"Vzz_1e21_V_per_m2": 15.6, "asymmetry": 0.21, "isotope": "17O", "quadrupole_coupling_size_MHz": 9.68, "highest_NQR_line_MHz": 2.88}, "O6": {"Vzz_1e21_V_per_m2": 15.3, "asymmetry": 0.4, "isotope": "17O", "quadrupole_coupling_size_MHz": 9.46, "highest_NQR_line_MHz": 2.76}}}, "structure": {"cell": {"a": 7.302, "b": 11.333, "c": 9.109, "beta": 128.75}, "sites": [["La", "4e", 0.2468, 0.0931, 0.4922], ["Se", "4e", 0.183, 0.7053, 0.9218], ["Se", "4e", 0.2698, 0.0895, 0.0812], ["O", "4e", 0.0068, 0.6003, 0.9142], ["O", "4e", 0.0283, 0.7634, 0.1905], ["O", "4e", 0.1227, 0.0895, 0.1659], ["O", "4e", 0.3881, 0.6065, 0.9642], ["O", "4e", 0.4277, 0.2134, 0.1546], ["O", "4e", 0.4629, 0.5209, 0.6773]], "relaxed_in": "r²SCAN", "starting_structure": "a guess, made by putting other elements into another crystal's structure, and relaxing or resizing it with learned potentials"}, "ground_state": {"method": "r²SCAN", "program": "dft", "energy_above_hull_meV_per_atom": 95, "magnetic_order": "antiferromagnetic"}, "notes_on_the_results": {"notes": ["Where the asymmetry is near 1, Vzz's sign and axis say little.", "The remaining notes are on the crystal's structure and ground state.", "Learned potentials relaxed some other structures of this formula and put them higher, and DFT didn't calculate them, so one may still be lower.", "Where a spin is spread over several atoms, as here, the gap in r²SCAN was typically about half of HSE06's in our tests."]}, "run_times": {"this_property": ["r²SCAN single point with electric field gradients (72 atoms, 36 k-points, spin-polarised): 99 s on 16 vCPUs (Intel Xeon)."]}}